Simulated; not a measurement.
{"formula": "HfCu2", "space_group": "P6/mmm", "property": "relaxed structure and formation energy", "method": {"name": "r²SCAN", "program": "dft", "known_error": "On alloys and other crystals with few anions or none in our tests, it missed measured formation enthalpies by 0.05 eV per atom and volumes by 1.5% on average. Its competing phases and elements may have used any of our builds. Put on one zero, their energies agreed within 0.13 meV per atom in nine of ten, but about one magnetic run in fifty ended in another state."}, "notes": ["A learned potential took the relaxation's first steps, and DFT finished it. No distortion of lower symmetry was looked for, except any that an order of spins or orbitals brings, so the crystal may be unstable against one.", "The values with spin–orbit coupling rest on a further run, with no atom moved. All the others leave it out.", "The hull is built from a list of measured and predicted phases of these elements, in the same method. Most of those were relaxed by a learned potential and then loosely by DFT, which in a few left the potential's cell as it was.", "In our tests the cohesive energies of 22 transition metals missed by 0.4 eV per atom on average, and a compound carries its elements' errors in proportion.", "The states at the Fermi level are averaged over about 0.1 eV.", "The formation energy is relative to hcp Hf and fcc Cu."], "values": {"formation_energy_eV_per_atom": -0.139, "energy_above_hull_meV_per_atom": 42, "cohesive_energy_eV_per_atom": 4.86, "band_gap_eV": 0.0, "states_at_fermi_level_per_eV_per_atom": 0.41, "unenhanced_sommerfeld_coefficient_mJ_per_K2_per_mol_of_atoms": 0.97, "density_g_per_cm3": 11.44, "volume_Å3_per_atom": 14.79, "magnetic_order": "none", "formation_energy_with_spin_orbit_eV_per_atom": -0.137, "band_gap_with_spin_orbit_eV": 0.0, "states_at_fermi_level_with_spin_orbit_per_eV_per_atom": 0.43, "dimensions_of_bonding": 3, "is_polar": false, "nearest_neighbours_Å": {"Cu–Cu": 2.44, "Hf–Cu": 2.83}, "neighbours": {"Hf": "12 Cu at 2.83 Å and 2 Hf at 2.86 Å", "Cu": "5 Cu (3 at 2.44 and 2 at 2.86 Å) and 6 Hf at 2.83 Å"}, "lowest_mixture_of_other_formulas": [{"formula": "Hf7Cu10", "space_group": "Cmce", "share_of_atoms": 0.586, "formation_energy_eV_per_atom": -0.19, "structure_is_from": "the Materials Project"}, {"formula": "Hf2Cu7", "space_group": "C2/m", "share_of_atoms": 0.414, "formation_energy_eV_per_atom": -0.168, "structure_is_by_analogy": true}], "energy_above_that_mixture_meV_per_atom": 42}, "structure": {"cell": {"a": 4.233, "c": 2.859}, "sites": [["Hf", "1a", 0, 0, 0], ["Cu", "2d", "1/3", "2/3", 0.5]], "relaxed_in": "r²SCAN", "before_relaxation": {"source": "a calculated one from the Alexandria database", "space_group": "P6/mmm", "cell": {"a": 4.28, "c": 2.865}, "sites": [["Hf", "1a", 0, 0, 0], ["Cu", "2d", "1/3", "2/3", 0.5]]}}, "notes_on_the_results": {"notes": ["Another structure of this formula, one built by analogy in space group I4/mmm, lies 18 meV per atom above the crystal.", "The relaxed crystal is itself among the listed phases, one from Alexandria.", "No lower state came from starting with parallel or opposed spins. The first, coarse run had moments, which died in the relaxation."]}, "run_times": {"relaxation_and_ground_state": ["The learned potential PET-MAD, first guess at the structure, which DFT may not use (3 atoms): 10 s on 4 vCPUs (Intel Xeon).", "r²SCAN single point, 9 runs: from 4 s (3 atoms, 288 k-points, spin-polarised) to 15 s (6 atoms, 486 k-points, spin-polarised, light settings) on 4 vCPUs, summing to 74 s.", "r²SCAN relaxation, 3 runs (3 atoms, 5 steps): from 11 s to 38 s (both of those: 1,053 k-points, spin-polarised) on 4 vCPUs, summing to 85 s.", "r²SCAN single point with band energies (3 atoms, 1,134 k-points, bands at 378 k-points): 13 s on 4 vCPUs (Intel Xeon Platinum 8375C).", "r²SCAN single point with density of states (3 atoms, 3,920 k-points): 15 s on 4 vCPUs (AMD EPYC).", "r²SCAN+SOC single point with density of states (3 atoms, 3,920 k-points): 42 s on 4 vCPUs (AMD EPYC).", "Together these used 16 vCPU-minutes."]}}